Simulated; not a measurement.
{"title": "A matched pair for the selective deposition of Mo: Mo(CO)₆, with no inhibitor, on Mo(110) and on hydroxylated Si₃N₄", "precursor": "Mo(CO)₆ [hexacarbonylmolybdenum]", "co-reactant": "H₂ [hydrogen]", "series": ["Selective deposition: each precursor, with no inhibitor, on two surfaces. The first is bare Mo(110), and the second is β-Si₃N₄(0001) with 6.0 OH and 6.0 NH per nm²", "Selective deposition: Mo(CO)₆ [hexacarbonylmolybdenum], with no inhibitor, on two surfaces. The first is bare Mo(110), and the second is each member in turn"], "method": "Plane-wave PAW DFT, on periodic slabs. Learned potentials quenched any glass and proposed the poses and paths, and r²SCAN+rVV10 refined the lowest, so it gives the structures, bond lengths and charges. The other functionals' energies are single points on those structures, with hybrids only where the slab has a gap. A lower pose or path may exist, and only a few sorts of first reaction were searched.", "known_errors": "Such calculations failed our test of whether they predict a measured selectivity. A kinetic rule, which we fixed beforehand, turned their energies into a call of growth on one surface, on the other, or with no selectivity. It was right for 22 of 50 published cases (44%), where always saying “no selectivity” is right for 25. Of the 25 selective cases it got 6 and had 3 backwards, and it called 9 of the other 25 selective. Where all the functionals agreed it was right for 19 of 38. On 24 further cases it got 11, as does that same guess. This tests the slabs, the energies and that rule together, and says nothing of any one energy's accuracy. The simpler comparisons of rates that are given here weren't tested themselves, and neither they nor the methods' agreement should be read as a forecast of whether or where a film grows. Each surface is one small, ideal patch, which is taken to stay as it is. A rate is that of the most reactive site that was found, however scarce, so a face with few such sites can seem as reactive as one with many. Steps, grain boundaries, dirt, later reactions, the precursor's decomposition in the gas and the growth of nuclei are left out, so a ratio of first steps' rates isn't a film's selectivity. This method's transition states missed our check against measurements: r²SCAN+rVV10 put 18 of 19, mostly of small molecules on silicon and metals, lower against the gas than experiments do, and was off by 0.38 eV on average (76% of their mean size, or 3.7 decades in a rate at 250 °C), and rev-vdW-DF2 by 0.30 eV (59%). A second check judged r²SCAN+rVV10's mean errors by pass marks that we fixed beforehand. Its measurements are mostly of small molecules, and its desorptions mostly of weakly bound ones, near 200 K. The 55 free-energy barriers to desorption from metals were 22% off, mostly too high, which passes, but is no better than guessing one value for all (rev-vdW-DF2 was 30% off, mostly too low, and misses). Without Au and Ag r²SCAN+rVV10's error is 32%, which would miss. The 31 on bare oxides and graphite were 18% off, which passes (rev-vdW-DF2 was 29% off, and misses). The 20 prefactors of desorption were 1.5 decades off, mostly too high, which only just passes, but is no better than guessing one value for all. The 16 free-energy barriers to a first reaction on metals were 26% off, mostly too low, which misses (rev-vdW-DF2 was 26% off, mostly too low, and misses). The 14 free-energy barriers to a layer's decomposition on metals were 51% off, mostly too high, which misses, and is no better than guessing one value for all (rev-vdW-DF2 was 50% off, and misses). The worst was four times too high, in a perfect layer that left its fragments no free site, and 3 more layers gave no value. The 10 chances that a precursor reacts at a collision were 4.2 decades off, too high in 8, which misses, and is no better than guessing one value for all (rev-vdW-DF2 was 4.0 decades off, too high in 8, and misses). About half of those references are our estimates from the dose that saturates a face, whereas the calculation is for its best site. The 12 chances that H₂ or CH₄ reacts at a collision with a metal were 1.6 decades off, too high in 12, which passes (rev-vdW-DF2 was 1.0 decades off, too high in 10, and passes). The 43 full layers' densities were 27% off, which misses. On metals the outcome was right for 42 of 43 molecules that react on heating, and 18 of 27 that leave whole, which misses. Another 5 of its slowest cases hadn't ended. No rate was checked for a precursor of Mo, Ru or Hf, on a native oxide, or for any precursor on a layer. The hydroxylated Si₃N₄ slab isn't in its lowest form. The values here count from the slab as it was prepared, unless they say otherwise.", "definitions": "Energies are electronic ones, in eV, with no zero-point term. A binding energy, a top and a reaction energy count from the surface and the molecule apart, and are negative where they lie lower. A reaction's top is its highest saddle, or what stands in for one, and its products may lie higher still. Its barrier is that top above the whole molecule's bound state, as it's given. No barrier was searched between that state and the gas or a path's start, so the desorption barrier is taken as the binding's size. A reaction's values are those of the site where its path was followed, and its product may lie lower at another. A table of the fastest reaction's rates takes each method's own fastest at each temperature. A star marks what is bound to the surface, and ·H a molecule or ligand that has taken up a hydrogen.", "rates": {"about": "Rates are by transition-state theory, from each named method's energies on r²SCAN+rVV10's structures, with a value for each temperature. The spread is the range of the methods' logarithms. rev-vdW-DF2 and optB88-vdW are close kin, so their agreement shows little. Gases are ideal, with their translation, rigid rotation, symmetry number and spin. Calculated vibrations are r²SCAN+rVV10's harmonic ones, of the whole molecule and of the surface's light atoms that it engages. A small imaginary one counts as real, and any under 50 cm⁻¹ is raised to that. Every site is taken to cover 0.2 nm², to match the calculated one, to ignore its neighbours and to trap each molecule that strikes it while it's empty. Desorption follows from that by detailed balance. “At once” marks a constant over kT/h, about 10¹³ s⁻¹, where this theory fails and no spread is given. A reaction's rate is how fast an unreacted site is converted for good, if that were its only reaction. A product can fall back until its by-product leaves, or until a further step uses it up, which is assumed to take a second. Only the time that a site spends unreacted is counted, so a rate can exceed that step's. An H atom that splits off an arriving molecule on a metal is assumed not to return. The rate includes the wait for a molecule, so it can't exceed the collisions, and methods that all reach that limit may still differ on the barrier. Tunnelling, other conformers and a weakly bound molecule's free gliding are left out, so the spread isn't the whole error. These are single steps on an ideal face, and not rates of growth.", "celsius": [150, 250, 350], "pressures_Pa": {"precursor": 10, "co-reactant": 100}}, "surfaces": {"Mo(110)": {"is": "bare Mo(110)", "work_function_eV": {"r²SCAN+rVV10": 4.74}}, "hydroxylated Si₃N₄": {"is": "β-Si₃N₄(0001) with 6.0 OH and 6.0 NH per nm²", "note": "The crystal's own narrow channels run straight through the slab, to its held back. Its lowest empty level lies at its back.", "slab's_band_edges_from_the_vacuum_eV": {"r²SCAN+rVV10": {"highest_filled": -6.61, "lowest_empty": -1.92}, "HSE06-D3(BJ)": {"highest_filled": -7.25, "lowest_empty": -2.17}}}}, "precursor_on_the_clean_surfaces": {"Mo(110)": {"cell": "1.12 nm², 64 atoms before the gas, 3×3 k-points and 540 eV", "doubts": ["Some of these results are doubtful; see the notes after them."], "whole_molecule": {"held_by": "9 bonds between its C and the face's Mo, 4 bonds between its Mo and the face's Mo and 5 bonds between its O and the face's Mo", "shortest_distances_Å": {"its C to the face's Mo": 2.02, "its Mo to the face's Mo": 2.69, "its O to the face's Mo": 2.12}, "its_most_stretched_bond": "Mo–C, by 22%", "bader_charge_of_the_bound_molecule_e": -3.18, "binding_energy_eV": {"r²SCAN+rVV10": -5.35, "rev-vdW-DF2": -4.77, "optB88-vdW": -4.51, "spread": "0.84 eV (16%)"}, "vibrations": "calculated", "desorption": {"log10_prefactor_per_second_at_250_C": 20.0, "log10_rate_constant_per_second": {"r²SCAN+rVV10": [-44.3, -32.0, -23.7], "rev-vdW-DF2": [-37.4, -26.4, -19.0], "optB88-vdW": [-34.3, -23.9, -16.9], "spread": [10.0, 8.1, 6.8]}}}, "fastest_reaction_by_r²SCAN+rVV10_at_250_C": {"equation": "Mo(CO)₆ → Mo(CO)₅* + CO*", "doubts": ["Some of these results are doubtful; see the notes after them."], "sort": "scission of its Mo–CO bond", "lengths_at_its_top_Å": {"Mo–C, parting": 2.7}, "bader_charge_of_the_gas's_atoms_at_its_end_e": -3.06, "barrier_eV": {"r²SCAN+rVV10": 0.04, "rev-vdW-DF2": 0.15, "optB88-vdW": 0.19, "spread": "0.15 eV"}, "top_eV": {"r²SCAN+rVV10": -5.31, "rev-vdW-DF2": -4.62, "optB88-vdW": -4.32, "spread": "0.99 eV (19%)"}, "reaction_energy_eV": {"r²SCAN+rVV10": -5.92, "rev-vdW-DF2": -5.3, "optB88-vdW": -5.03, "spread": "0.89 eV (15%)"}, "vibrations": "calculated", "log10_prefactor_per_second_at_250_C": 12.5, "notes_on_the_results": {"doubts": ["One of its bonds parts where no saddle was located, so its saddle is that of another stage.", "Its reaction energy is that of a lower form of the product, to which no way was calculated."]}}, "log10_rate_of_the_fastest_reaction_per_site_per_second": {"r²SCAN+rVV10": [4.2, 4.1, 4.1], "rev-vdW-DF2": [4.2, 4.1, 4.1], "optB88-vdW": [4.2, 4.1, 4.1], "spread": [0.0, 0.0, 0.0]}, "notes_on_the_results": {"doubts": ["The bound molecule has a bond far longer than in the gas (Mo–C, by 22%), so it's only loosely called whole."]}}, "hydroxylated Si₃N₄": {"cell": "1.50 nm², 150 atoms before the gas, 1×1 k-points and 540 eV", "whole_molecule": {"held_by": "no bond or hydrogen bond, going by distances", "shortest_distances_Å": {"its O to the face's H": 2.43}, "bader_charge_of_the_bound_molecule_e": -0.01, "binding_energy_eV": {"r²SCAN+rVV10": -0.65, "rev-vdW-DF2": -0.49, "optB88-vdW": -0.69, "HSE06-D3(BJ)": -0.66, "ωB97M-V": -0.69, "spread": "0.20 eV (31%)"}, "vibrations": "calculated", "desorption": {"log10_prefactor_per_second_at_250_C": 17.1, "log10_rate_constant_per_second": {"r²SCAN+rVV10": [10.7, 11.9, 12.7], "rev-vdW-DF2": [12.6, "at once", "at once"], "optB88-vdW": [10.1, 11.5, 12.4], "HSE06-D3(BJ)": [10.5, 11.8, 12.6], "ωB97M-V": [10.1, 11.5, 12.4], "spread": [2.5, null, null]}}}, "fastest_reaction_by_r²SCAN+rVV10_at_250_C": {"equation": "Mo(CO)₆ → Mo(CO)₅* + CO", "sort": "loss of its CO to the gas", "lengths_at_its_top_Å": {"Mo–C, parting": 2.8, "Mo–O, forming": 2.81}, "barrier_eV": {"r²SCAN+rVV10": 1.5, "rev-vdW-DF2": 1.5, "optB88-vdW": 1.44, "HSE06-D3(BJ)": 1.49, "ωB97M-V": 1.49, "spread": "0.06 eV (4%)"}, "top_eV": {"r²SCAN+rVV10": 0.86, "rev-vdW-DF2": 1.01, "optB88-vdW": 0.75, "HSE06-D3(BJ)": 0.82, "ωB97M-V": 0.8, "spread": "0.26 eV (30%)"}, "reaction_energy_with_the_by_product_in_the_gas_eV": {"r²SCAN+rVV10": 0.58, "rev-vdW-DF2": 0.7, "optB88-vdW": 0.48, "HSE06-D3(BJ)": 0.47, "ωB97M-V": 0.41, "spread": "0.29 eV (50%)"}, "desorption_barrier_of_the_by_product_eV": {"r²SCAN+rVV10": 0.15, "rev-vdW-DF2": 0.06, "optB88-vdW": 0.14, "HSE06-D3(BJ)": 0.09, "ωB97M-V": 0.15, "spread": "0.09 eV (60%)"}, "vibrations": "calculated", "log10_prefactor_per_second_at_250_C": 13.2}, "log10_rate_of_the_fastest_reaction_per_site_per_second": {"r²SCAN+rVV10": [-11.0, -8.9, -7.5], "rev-vdW-DF2": [-12.9, -10.4, -8.7], "optB88-vdW": [-9.7, -7.9, -6.6], "HSE06-D3(BJ)": [-10.6, -8.6, -7.2], "ωB97M-V": [-10.3, -8.4, -7.0], "spread": [3.2, 2.5, 2.1]}}}, "co_reactant_on_the_clean_surface": {"Mo(110)": {"cell": "1.12 nm², 64 atoms before the gas, 3×3 k-points and 510 eV", "whole_molecule": {"held_by": "2 bonds between its H and the face's Mo", "shortest_distances_Å": {"its H to the face's Mo": 1.88}, "its_most_stretched_bond": "H–H, by 17%", "bader_charge_of_the_bound_molecule_e": -0.17, "binding_energy_eV": {"r²SCAN+rVV10": -0.5, "rev-vdW-DF2": -0.4, "optB88-vdW": -0.35, "spread": "0.15 eV (30%)"}, "vibrations": "calculated", "desorption": {"log10_prefactor_per_second_at_250_C": 14.5, "log10_rate_constant_per_second": {"r²SCAN+rVV10": [9.2, 10.2, 10.9], "rev-vdW-DF2": [10.3, 11.1, 11.7], "optB88-vdW": [10.9, 11.6, 12.1], "spread": [1.7, 1.4, 1.2]}}}, "fastest_reaction_by_r²SCAN+rVV10_at_250_C": {"equation": "H₂ → H* + H*", "sort": "scission of its H–H bond", "lengths_at_its_top_Å": {"H–H, parting": 1.06}, "bader_charge_of_the_gas's_atoms_at_its_end_e": -0.98, "barrier_eV": {"r²SCAN+rVV10": 0.05, "rev-vdW-DF2": 0.07, "optB88-vdW": 0.08, "spread": "0.03 eV"}, "top_eV": {"r²SCAN+rVV10": -0.45, "rev-vdW-DF2": -0.34, "optB88-vdW": -0.27, "spread": "0.18 eV (40%)"}, "reaction_energy_eV": {"r²SCAN+rVV10": -1.62, "rev-vdW-DF2": -1.41, "optB88-vdW": -1.33, "spread": "0.29 eV (18%)"}, "vibrations": "calculated"}, "log10_rate_of_the_fastest_reaction_per_site_per_second": {"r²SCAN+rVV10": [6.3, 6.2, 6.2], "rev-vdW-DF2": [6.3, 6.2, 6.1], "optB88-vdW": [6.2, 6.2, 6.1], "spread": [0.1, 0.0, 0.1]}}}, "co_reactant_on_what_the_precursor_leaves_at_250_C": {"hydroxylated Si₃N₄": {"the_fragment": "It's the product of Mo(CO)₆ → Mo(CO)₅* + CO. The fragment is taken as given. By r²SCAN+rVV10 at 250 °C and 10 Pa it forms at 10^-8.9 s⁻¹ for each site. An atom that is called the face's may be the fragment's.", "cell": "1.50 nm², 161 atoms before the gas, 1×1 k-points and 540 eV", "whole_molecule": {"held_by": "no bond or hydrogen bond, going by distances", "shortest_distances_Å": {"its H to the face's H": 2.44}, "bader_charge_of_the_bound_molecule_e": 0.01, "binding_energy_eV": {"r²SCAN+rVV10": -0.09, "rev-vdW-DF2": -0.08, "optB88-vdW": -0.11, "HSE06-D3(BJ)": -0.1, "ωB97M-V": -0.1, "spread": "0.03 eV"}, "vibrations": "calculated", "desorption": {"log10_rate_constant_per_second": {"r²SCAN+rVV10": ["at once", "at once", 13.1], "rev-vdW-DF2": ["at once", "at once", "at once"], "optB88-vdW": [12.8, 12.9, 12.9], "HSE06-D3(BJ)": ["at once", "at once", 13.0], "ωB97M-V": ["at once", 13.0, 13.0]}}}, "fastest_reaction_by_r²SCAN+rVV10_at_250_C": {"equation": "Mo(CO)₅* + H₂ → Mo(CO)₅(H₂), which leaves the face", "doubts": ["Some of these results are doubtful; see the notes after them."], "sort": "displacement of the whole fragment from the face", "lengths_at_its_top_Å": {"Mo–O, parting": 3.47, "Mo–H, forming": 3.15}, "barrier_eV": {"r²SCAN+rVV10": 0.64, "rev-vdW-DF2": 0.63, "optB88-vdW": 0.65, "HSE06-D3(BJ)": 0.65, "ωB97M-V": 0.59, "spread": "0.06 eV (9%)"}, "top_eV": {"r²SCAN+rVV10": 0.55, "rev-vdW-DF2": 0.55, "optB88-vdW": 0.54, "HSE06-D3(BJ)": 0.55, "ωB97M-V": 0.49, "spread": "0.06 eV (11%)"}, "reaction_energy_with_the_by_product_in_the_gas_eV": {"r²SCAN+rVV10": 0.51, "rev-vdW-DF2": 0.4, "optB88-vdW": 0.64, "HSE06-D3(BJ)": 0.57, "ωB97M-V": 0.43, "spread": "0.24 eV (47%)"}, "desorption_barrier_of_the_by_product_eV": {"r²SCAN+rVV10": 0.57, "rev-vdW-DF2": 0.44, "optB88-vdW": 0.63, "HSE06-D3(BJ)": 0.6, "ωB97M-V": 0.61, "spread": "0.19 eV (33%)"}, "vibrations": "calculated", "log10_prefactor_per_second_at_250_C": 12.7, "notes_on_the_results": {"doubts": ["Its saddle is very loose, or another motion's."]}}, "log10_rate_of_the_fastest_reaction_per_site_per_second": {"r²SCAN+rVV10": [-1.8, -0.4, 0.6], "rev-vdW-DF2": [-1.7, -0.3, 0.6], "optB88-vdW": [-1.7, -0.3, 0.7], "HSE06-D3(BJ)": [-1.8, -0.4, 0.6], "ωB97M-V": [-1.1, 0.2, 1.1], "spread": [0.7, 0.6, 0.5]}, "other_reactions": [{"equation": "Mo(CO)₅* + H₂ → Mo(CO)₄(H₂)* + CO", "r²SCAN+rVV10": {"top_eV": 1.17, "reaction_energy_with_the_by_product_in_the_gas_eV": 0.99}}]}}, "comparison": {"about": "These are calculated steps on ideal slabs, and no forecast of whether or where a film grows, even where the methods agree. A rule that we built on such steps called 22 of 50 published cases of selective deposition rightly (44%), where always saying “no selectivity” gets 25. What follows comes from the same states as the rates above. The precursor's uptake is how often an empty site gains it for at least a second. Where the bound molecule stays that long, every collision is assumed to count, less any that a calculated saddle before that state turns back. Otherwise it's the collisions times the chance of its likeliest reaction that leaves its central atom there. It has a range where a product can fall back or carry that atom off, or where the whole molecule, if it ignored its neighbours, would fill most sites but leaves within a second, as the further step that uses that state up takes a second or no time. Where r²SCAN+rVV10 has a by-product leave within that second, its calculated exit is the further step, and gives no range.", "log10_of_the_precursor's_uptake_on_Mo(110)_over_that_on_hydroxylated Si₃N₄": {"r²SCAN+rVV10": [15.2, 13.1, 11.6], "rev-vdW-DF2": [17.1, 14.6, 12.8], "optB88-vdW": [13.9, 12.0, 10.7], "spread": [3.2, 2.6, 2.1]}, "at_250_C": "By r²SCAN+rVV10, on Mo(110) the precursor binds by 5.4 eV and stays, and is assumed to be taken up at every collision, which is an upper limit, as any barrier on its way in is left out. On Mo(110) its bound state already has a bond far longer than in the gas, and so is partly reacted. On hydroxylated Si₃N₄ the precursor is taken up by reacting (Mo(CO)₆ → Mo(CO)₅* + CO), at about 10^-9 s⁻¹. Its calculated uptake is at least tenfold faster on Mo(110) by all 3 methods."}}